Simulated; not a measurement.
{"formula": "InSn2", "space_group": "I4/mmm", "property": "electric field gradients and quadrupole couplings", "method": {"name": "r²SCAN", "program": "dft", "known_error": "In our tests on 74 crystals, 83 quadrupole couplings of various elements lay typically 10% from the measured ones, and within 25% four times in five, though small ones can be far off."}, "notes": ["The gradients are for atoms at rest. Vzz is the tensor's principal value of largest size. A coupling is the size of eQVzz/h, for the isotope's tabulated quadrupole moment Q (Stone, IAEA, INDC(NDS)-0833, 2021).", "Spin–orbit coupling is left out, which can move the gradients at and beside In and Sn. In our tests it moved some heavy elements' by next to nothing, and Bi's in Bi₂Se₃ by over half.", "The remaining notes are on the crystal's structure and ground state.", "r²SCAN puts grey tin, the reference for Sn, about 0.1 eV per atom too far below white tin, the metal (against the real difference in Mehl et al., arXiv:2010.07168). So a metal's formation energy can be about 0.1 eV too high for each Sn atom, as our fit to measured intermetallics also finds, with a wide scatter. That changes its energy above the hull only where elemental Sn is a competing phase."], "caution": "Some of these results are doubtful; see the notes after them.", "values": {"sites": {"In": {"Vzz_1e21_V_per_m2": -1.15, "asymmetry": 0.0, "Vzz_axis": "along c", "isotope": "115In", "quadrupole_coupling_size_MHz": 21.4, "highest_NQR_line_MHz": 3.57}, "Sn": {"Vzz_1e21_V_per_m2": -1.92, "asymmetry": 0.0}}}, "structure": {"cell": {"a": 3.446, "c": 13.67}, "sites": [["In", "2a", 0, 0, 0], ["Sn", "4e", 0, 0, 0.3323]], "relaxed_in": "r²SCAN", "starting_structure": "a calculated one from the Alexandria database"}, "ground_state": {"method": "r²SCAN", "program": "dft", "energy_above_hull_meV_per_atom": 160, "magnetic_order": "none"}, "notes_on_the_results": {"notes": ["By Löwdin's projections, In's p orbital along the axis of Vzz holds 0.57 electrons, and the two across it 0.55 each on average. These counts move charge from anions to cations, so they compare only between sites with like neighbours, and to about 0.03 electron. In our tests an imbalance of under 0.2 electron followed the gradient poorly.", "At Sn, a coarser mesh of k-points may change the gradient by up to a quarter, or by 0.04 × 10²¹ V/m² where it is small."]}, "run_times": {"this_property": ["r²SCAN single point with electric field gradients (3 atoms, 11,979 k-points): 7 s on 16 vCPUs (AMD EPYC).", "r²SCAN single point with electric field gradients (3 atoms, 4,608 k-points): 13 s on 4 vCPUs (AMD EPYC).", "r²SCAN single point (3 atoms, 2,700 k-points): 10 s on 4 vCPUs (AMD EPYC).", "Together these used 3.4 vCPU-minutes."]}}